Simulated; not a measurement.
{"formula": "Sr2AlSbO6", "space_group": "Fm-3m", "property": "surface energy and band edges", "of": {"face": "(1 1 1)", "termination": "half a plane of Al, with SrO3 at 1.11 Å beneath it as cut"}, "method": {"name": "r²SCAN on a slab, with HSE06 for the band edges that are marked so", "program": "dft", "known_error": "In our tests on ten faces, ionisation energies were on average 0.4 eV off in HSE06 and 0.8 in r²SCAN, and up to 1.1 and 1.7 too low (MgO), and seven faces' affinities 0.3 and 0.4 eV off on average, and up to 0.9 and 1.2; the surface energy is untested."}, "notes": ["The band edges are the crystal's own, and leave out the face's states in the gap.", "The cut leaves half of one plane on each side, and a face that ends in a whole plane can have very different values.", "The cut breaks 22.9 Sr–O (2.75 Å) and 11.5 Al–O (1.91 Å) bonds per nm², for the two new faces together.", "The slab is bare and stoichiometric. A learned potential (PET-OMat) chose its cut and starting positions, from which r²SCAN relaxed it, with its middle held. A reconstruction may have been missed.", "The values leave out spin–orbit coupling.", "The remaining notes are on the crystal's structure and ground state.", "The gap in r²SCAN is typically 20 to 30% too narrow, by our tests."], "structure": {"cell": {"a": 7.771}, "sites": [["Sr", "8c", 0.25, 0.25, 0.25], ["Al", "4a", 0, 0, 0], ["Sb", "4b", 0.5, 0.5, 0.5], ["O", "24e", 0.2464, 0, 0]], "relaxed_in": "r²SCAN", "starting_structure": "a calculated one from the Open Quantum Materials Database", "slab": {"atoms": 100, "thickness_A": 22.4, "surface_cell": {"a": 5.5, "b": 9.52, "gamma": 90.0}}}, "values": {"surface_energy_J_per_m2": 1.8, "ionisation_energy_eV": 4.74, "electron_affinity_eV": 1.59, "ionisation_energy_hse06_eV": 5.46, "electron_affinity_hse06_eV": 1.33, "gap_at_face_eV": 2.37, "filled_surface_states_above_valence_top_eV": 0.43, "empty_surface_states_below_conduction_bottom_eV": 0.35, "tensile_surface_stress_averaged_over_directions_N_per_m": -2.6, "outer_atoms_move_out_from_slab_middle_A": {"Al": -0.62}}, "ground_state": {"method": "r²SCAN", "program": "dft", "energy_above_hull_meV_per_atom": 0, "magnetic_order": "none"}, "run_times": {"this_property": ["The learned potential PET-OMat, first guess at the structure, which DFT may not use (10 atoms): 8 s on 4 vCPUs (Intel Xeon).", "The learned potential PET-OMat, screening and relaxations of candidate slabs, 3 runs (at most 128 atoms): from 2.1 min (1 face) to 4.9 min (8 faces) on 16 vCPUs, summing to 9.5 min.", "r²SCAN single point, 8 runs: from 9 s (10 atoms, 112 k-points) to 76 s (10 atoms, 1,680 k-points) on 4 vCPUs (AMD EPYC), summing to 4.5 min.", "r²SCAN single point, 9 runs: from 12 s (20 atoms, 88 k-points) to 3.0 min (80 atoms, 60 k-points, cell with vacuum) on 16 vCPUs (AMD EPYC), summing to 8.7 min.", "r²SCAN relaxation in a fixed cell (30 atoms, 9 k-points, cell with vacuum, 5 steps): 31 s on 4 vCPUs (AMD EPYC).", "r²SCAN relaxation in a fixed cell, 5 runs (cell with vacuum): from 17 s (50 atoms, 9 k-points, 6 steps) to 81 s (160 atoms, 3 k-points, 9 steps) on 16 vCPUs (AMD EPYC), summing to 4.0 min.", "r²SCAN single point with band energies, 3 runs (cell with vacuum): from 30 s (50 atoms, 16 k-points, bands at 17 k-points) to 4.1 min (160 atoms, 8 k-points, bands at 13 k-points) on 16 vCPUs (AMD EPYC), summing to 7.0 min.", "r²SCAN single point with band energies (10 atoms, 4×4×4 k-mesh, bands at 1 k-point): 6 s on 4 vCPUs (AMD EPYC).", "HSE06 single point (10 atoms, 4×4×4 k-mesh): 8 s on 16 vCPUs (Intel Xeon).", "HSE06 single point, 3 runs (cell with vacuum): from 25 s (30 atoms, 9 k-points) to 2.4 min (100 atoms, 3 k-points) on 16 vCPUs (AMD EPYC), summing to 4.3 min.", "Together these used 9.3 vCPU-hours.", "These runs were for 4 cuts of its faces together."]}}